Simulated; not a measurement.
{"formula": "Sc2HfRh3Si3", "space_group": "Amm2", "property": "electric field gradients and quadrupole couplings", "method": {"name": "r²SCAN", "program": "dft", "known_error": "In our tests on 74 crystals, 83 quadrupole couplings of various elements lay typically 10% from the measured ones, and within 25% four times in five, though small ones can be far off."}, "notes": ["The gradients are for atoms at rest. Vzz is the tensor's principal value of largest size. A coupling is the size of eQVzz/h, for the isotope's tabulated quadrupole moment Q (Stone, IAEA, INDC(NDS)-0833, 2021). A site's number counts its element's sites in the structure's order.", "Spin–orbit coupling is left out, which can move the gradients at and beside Hf. In our tests it moved some heavy elements' by next to nothing, and Bi's in Bi₂Se₃ by over half."], "values": {"sites": {"Sc": {"Vzz_1e21_V_per_m2": -0.57, "asymmetry": 0.11, "Vzz_axis": "at 65° to its shortest bond (to Si)", "isotope": "45Sc", "quadrupole_coupling_size_MHz": 3.05, "highest_NQR_line_MHz": 0.653}, "Hf": {"Vzz_1e21_V_per_m2": 2.72, "asymmetry": 0.06, "isotope": "177Hf", "quadrupole_coupling_size_MHz": 222, "highest_NQR_line_MHz": 47.5}, "Rh1": {"Vzz_1e21_V_per_m2": -0.45, "asymmetry": 0.71}, "Rh2": {"Vzz_1e21_V_per_m2": 0.8, "asymmetry": 0.51}, "Si1": {"Vzz_1e21_V_per_m2": -1.93, "asymmetry": 0.11}, "Si2": {"Vzz_1e21_V_per_m2": -1.78, "asymmetry": 0.45}}}, "structure": {"cell": {"a": 3.823, "b": 11.282, "c": 6.534}, "sites": [["Sc", "4d", 0, 0.2113, 0], ["Hf", "2a", 0, 0, 0.364], ["Rh", "2b", 0.5, 0, 0.0345], ["Rh", "4e", 0.5, 0.1218, 0.6641], ["Si", "2a", 0, 0, 0.7881], ["Si", "4e", 0.5, 0.1674, 0.2885]], "relaxed_in": "r²SCAN", "starting_structure": "a calculated one from the Open Quantum Materials Database"}, "ground_state": {"method": "r²SCAN", "program": "dft", "energy_above_hull_meV_per_atom": 29, "magnetic_order": "none"}, "notes_on_the_results": {"notes": ["Among the atoms of Sc, Vzz lies along 2 different directions.", "At Hf, Rh1, Rh2, Si1 and Si2, a coarser mesh of k-points may change the gradient by up to a quarter, or by 0.04 × 10²¹ V/m² where it is small."]}, "run_times": {"this_property": ["r²SCAN single point with electric field gradients, 2 runs (9 atoms): 28 s (1,296 k-points) and 40 s (2,816 k-points) on 16 vCPUs (AMD EPYC)."]}}